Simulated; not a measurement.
{"formula": "BaOs2O6", "space_group": "P-31m", "property": "band gap", "method": {"name": "HSE06, without phonons or spin–orbit coupling", "program": "dft", "known_error": "In our one test on a magnet of a 4d or 5d metal HSE06's gap was about 2 eV wider than the measured one, and in 44 magnetic insulators of 3d metals it missed by 0.7 eV on average."}, "notes": ["HSE06's band edges were sought on its k-mesh, at points where the ground state's bands lie at or near their edges, and where its own levels pointed to a narrower gap. So a place that symmetry doesn't fix is usually taken from those bands, and is only rough.", "Spin–orbit coupling, which is left out, may change this gap.", "Coordinates of k are in the reciprocal axes of the conventional cell.", "The remaining notes are on the crystal's structure and ground state.", "The magnetic orders were compared without spin–orbit coupling, which is strong on Os, and can change which is lowest.", "r²SCAN can choose the wrong magnetic order, or give one to a crystal that really has none."], "caution": "The crystal's structure or ground state is in some doubt; see the notes after the results.", "structure": {"cell": {"a": 5.313, "c": 5.614}, "sites": [["Ba", "1a", 0, 0, 0], ["Os", "2d", "1/3", "2/3", 0.5], ["O", "6k", 0.3828, 0, 0.3134]], "relaxed_in": "r²SCAN", "starting_structure": "a calculated one, made by putting other elements into a structure from the Materials Project or the Crystallography Open Database and relaxing it with the learned potential PET-OMat"}, "values": {"band_gap_eV": 2.14, "gap_type": "indirect", "valence_top_at": "near k = (0.66, −0.33, 0.01)", "conduction_bottom_at": "Γ", "least_direct_gap_eV": 2.34, "least_direct_gap_at": "near k = (0.66, −0.33, 0.01)", "band_gap_with_spin_orbit_eV": null}, "ground_state": {"method": "r²SCAN", "program": "dft", "energy_above_hull_meV_per_atom": 36, "band_gap_eV": 0.91, "band_gap_with_spin_orbit_eV": 0.83, "magnetic_order": "antiferromagnetic"}, "notes_on_the_results": {"notes": ["HSE06 with spin–orbit coupling isn't set up here for magnets. The change that the coupling makes in r²SCAN would leave a gap of 2.06 eV, but what it does to this partly filled shell there needn't hold in HSE06.", "The remaining notes are on the crystal's structure and ground state.", "The crystal lies 36 meV per atom above another structure of this formula, one built by analogy with a form of KOs₂O₆, in space group P-1."]}, "run_times": {"this_property": ["HSE06 single point with band energies (9 atoms, 4×4×4 k-mesh, bands at 5 k-points, spin-polarised): 22 s on 16 vCPUs (AMD EPYC)."]}}